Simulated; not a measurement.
{"formula": "Sc4Au3Al", "space_group": "R-3m", "property": "orbital make-up of the electronic states", "method": {"name": "r²SCAN, with Löwdin's projections of the states", "program": "our DFT code", "known_error": "In our tests on 61 crystals, our DFT code and VASP agreed within 0.05 eV on a centre and 1 point on a share nine times in ten, but another choice of orbitals often changes a share by 10 to 60% of itself, and typically moves a centre by 0.1 eV, or by 0.3 for an early metal's d and 0.7 for a metal's p."}, "notes": ["Our DFT code projects the states on free atoms' orbitals, made orthogonal by Löwdin's method, and our own script averages over energy, so counts and shares are approximate.", "A shell's centre is the mean energy of the middle 80% of its filled states, over all its element's atoms, and its marks are the means around their 10% and 90% points. Its count includes its share of the bonds, so a formally empty shell has one too.", "Energies are from the Fermi level, and states are counted down to −12 eV, or −17 for Sc 3d and Al 3p. A shell may have gaps between its marks, so its centre is a mean and needn't be a level. Weight in a distant band can pull a mark far out, and the centre too.", "Densities of states are of both spins, and are converged to about 5%, except beside narrow peaks and in dips. Those at the Fermi level are averaged over about 0.1 eV, so beside a steep edge they take in its tail.", "The rest of the states lies in shells that aren't named, such as most elements' outer s, or in no orbital, as between the atoms. Most metals' empty p shells aren't projected on, so their neighbours' counts and shares take in part of that weight.", "The d shell of Sc is wide enough to take in part of the neighbours' states, so its weight in the filled states and at the Fermi level can be too high.", "These states are calculated without spin–orbit coupling, which would split Au 5d."], "structure": {"cell": {"a": 4.77, "c": 23.688}, "sites": [["Sc", "6c", 0, 0, 0.1205], ["Sc", "6c", 0, 0, 0.3732], ["Au", "3a", 0, 0, 0], ["Au", "6c", 0, 0, 0.2379], ["Al", "3b", 0, 0, 0.5]], "relaxed_in": "r²SCAN", "starting_structure": "a calculated one from the Alexandria database"}, "values": {"filled_shells": {"Sc 3d": {"electrons_per_atom": 1.9, "centre_eV": -2.28, "lower_mark_eV": -5.7, "upper_mark_eV": -0.2}, "Au 5d": {"electrons_per_atom": 9.5, "centre_eV": -5.31, "lower_mark_eV": -5.9, "upper_mark_eV": -4.4}, "Al 3p": {"electrons_per_atom": 2.8, "centre_eV": -2.56, "lower_mark_eV": -5.9, "upper_mark_eV": -0.8}}, "states_at_the_fermi_level_per_eV_per_atom": 0.56, "mean_states_per_eV_per_atom_in_ranges_from_the_fermi_level": {"−1.5 to 0 eV": 0.57, "−0.3 to 0 eV": 0.61, "0 to 0.3 eV": 0.7, "0 to 1.5 eV": 1.03}, "shares_at_the_fermi_level_percent": {"Sc 3d": 67, "Al 3p": 6, "Au 5d": 6, "the rest": 22}, "states_at_the_fermi_level_per_eV_per_atom_of_its_element": {"Sc 3d": 0.75, "Au 5d": 0.083, "Al 3p": 0.26}}, "ground_state": {"method": "r²SCAN", "program": "our DFT code", "energy_above_hull_meV_per_atom": 25, "magnetic_order": "none"}, "notes_on_the_results": {"notes": ["Within 1.5 eV of the Fermi level the density of states, per eV and atom and averaged over about 0.1 eV, is highest (1.81) at +1.25 eV. Within 1.5 eV of the Fermi level it is lowest (0.39) at −0.60 eV."]}, "run_times": {"this_property": ["Our DFT code, r²SCAN single point with density of states (8 atoms, 9×9×9 k-mesh, 16×16×16 k-mesh for the density of states): 21 s on 16 vCPUs (AMD EPYC)."]}}